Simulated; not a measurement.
{"formula": "CsTmS2", "space_group": "R-3m", "property": "lattice thermal conductivity", "of": {"temperature_K": 600}, "method": {"name": "the phonons' Boltzmann equation with three-phonon, four-phonon and isotope scattering, and wave-like tunnelling between branches, on forces from r²SCAN+rVV10", "program": "Our DFT code, phono3py 4.13 and FourPhonon 1.3, with our own scripts for the force constants", "known_error": "In our test of r²SCAN near 300 K on 44 crystals that are bonded in three dimensions, it lay typically 13% above single crystals' measured values and 50% above polycrystals', and one in ten was off by a factor of 2."}, "notes": ["The crystal is taken as perfectly ordered, and any mixing of its elements on one kind of site, as in a solid solution, would usually lower the conductivity, and greatly if their masses differ widely.", "The conductivity is a mean over directions, for the perfect lattice as it is at 0 K, whether or not that survives to this temperature.", "The force constants were fitted to the forces in 108 randomly displaced supercells, with Born charges found by perturbation theory in our DFT code with r²SCAN.", "The strongest bonds set the cubic forces' share, which says little of a loosely held atom.", "The carriers' medians are weighted by the heat that each mode carries, and that of the free path needn't be the product of the other two. These medians follow whichever modes still carry the heat, so more scattering can raise them.", "Branches are counted from the lowest at each wavevector.", "The phonons' mesh has 3,969 wavevectors, and a listed mode's share of the heat is that of all its equivalent wavevectors together. The modes nearest Γ also stand for the longer waves that the mesh misses, so their shares, and those of the lowest frequencies, depend on the mesh. The four-phonon rates are sampled at random, so the lifetime and share of a mode that is scattered mostly that way can be far off.", "Tunnelling between branches is in the conductivity, and is left out of the shares of the heat and of the medians.", "The grains' walls are taken to scatter every phonon. The values by axis within one grain have the bulk crystal's tunnelling.", "The 4f levels of Tm, which scatter phonons and hold heat in a real crystal, are left out.", "Wavevectors q are in the reciprocal axes of the conventional cell.", "Our tests of these vibrations against measurement had no crystal with a partly filled 4f shell in the core.", "The remaining notes are on the crystal's structure and ground state.", "Tm is calculated as trivalent, with its 4f electrons held in the core, so their moment and levels are left out. Its PAW file is pslibrary's, regenerated with an added f projector that was set by agreement with VASP.", "Tm's empty 4f level may really lie below the conduction band, and narrow the gap.", "The gap in r²SCAN+rVV10 is usually too narrow, unless a real 4f level lies inside it."], "caution": "Some of these results are doubtful; see the notes after them.", "structure": {"cell": {"a": 3.995, "c": 23.999}, "sites": [["Cs", "3a", 0, 0, 0], ["Tm", "3b", 0, 0, 0.5], ["S", "6c", 0, 0, 0.2269]], "relaxed_in": "r²SCAN+rVV10", "starting_structure": "a calculated one from the Materials Project"}, "values": {"conductivity_W_per_m_K": 1.9, "conductivity_by_axis_W_per_m_K": {"a": 2.1, "b": 2.1, "c": 1.4}, "isotopically_pure_conductivity_W_per_m_K": 1.9, "conductivity_in_100_nm_grains_W_per_m_K": 1.5, "conductivity_by_axis_within_one_100_nm_grain_W_per_m_K": {"a": 1.8, "b": 1.8, "c": 1.0}, "frequency_below_which_heat_is_carried_in_100_nm_grains_cm-1": {"50%": 57, "90%": 114}, "percent_of_heat_by_the_lowest_three_branches_in_100_nm_grains": 59, "lattice_thermal_diffusivity_mm2_per_s": 1.3, "isochoric_heat_capacity_MJ_per_m3_K": 1.48, "heat_carriers": {"median_free_path_nm": 13, "median_speed_km_per_s": 2.0, "median_lifetime_ps": 5.8, "percent_of_heat_capacity_that_carries_half_the_heat": 2.3}, "frequency_below_which_heat_is_carried_cm-1": {"50%": 48, "90%": 109}, "percent_of_heat_by_frequency_cm-1": {"0 to 20": 16, "20 to 40": 25, "40 to 60": 22, "60 to 80": 13, "80 to 100": 11, "100 to 120": 8, "120 to 140": 1, "140 to 160": 0, "160 to 180": 0, "180 to 200": 1, "over 200": 5}, "percent_of_heat_by_branch": {"1": 25, "2": 20, "3": 20, "4": 5, "5": 17, "6": 7, "7 to 12": 5}, "modes_that_carry_the_most_heat": [{"branch": 3, "at": "q = (1/21, 0, 0)", "equivalent_wavevectors": 6, "frequency_cm-1": 19, "speed_km_per_s": 4.2, "lifetime_ps": 35, "percent_of_heat": 3.5}, {"branch": 1, "at": "q = (0, 1/21, 1/3)", "equivalent_wavevectors": 6, "frequency_cm-1": 16, "speed_km_per_s": 2.6, "lifetime_ps": 72, "percent_of_heat": 2.5}, {"branch": 2, "at": "q = (1/21, 0, 1/3)", "equivalent_wavevectors": 6, "frequency_cm-1": 16, "speed_km_per_s": 2.5, "lifetime_ps": 69, "percent_of_heat": 2.3}, {"branch": 3, "at": "q = (0, 0, 1/3)", "equivalent_wavevectors": 2, "frequency_cm-1": 20, "speed_km_per_s": 4.3, "lifetime_ps": 54, "percent_of_heat": 2.1}, {"branch": 3, "at": "q = (0, 1/21, 1/3)", "equivalent_wavevectors": 6, "frequency_cm-1": 25, "speed_km_per_s": 3.9, "lifetime_ps": 20, "percent_of_heat": 1.5}, {"branch": 2, "at": "q = (1/21, 0, 0)", "equivalent_wavevectors": 6, "frequency_cm-1": 11, "speed_km_per_s": 2.5, "lifetime_ps": 41, "percent_of_heat": 1.5}, {"branch": 1, "at": "q = (1/21, 0, 1/3)", "equivalent_wavevectors": 6, "frequency_cm-1": 13, "speed_km_per_s": 1.9, "lifetime_ps": 72, "percent_of_heat": 1.4}, {"branch": 1, "at": "q = (1/21, 1/21, 1/3)", "equivalent_wavevectors": 12, "frequency_cm-1": 21, "speed_km_per_s": 2.5, "lifetime_ps": 20, "percent_of_heat": 1.0}], "heat_capacity_weighted_anharmonic_linewidth_percent_of_frequency": 3.9, "cubic_forces_at_classical_thermal_displacements_percent_of_harmonic": 28, "four_phonon_percent_of_heat_carrying_phonons_scattering": 21, "tunnelling_percent_of_conductivity": 5}, "ground_state": {"method": "r²SCAN+rVV10", "program": "our DFT code", "energy_above_hull_meV_per_atom": 0, "magnetic_order_without_4f_moments": "none"}, "notes_on_the_results": {"notes": ["The conductivity would be 38% higher without four-phonon scattering, and 4% lower in the relaxation-time approximation.", "Our own correction for the longest sound waves, which phono3py's mesh samples poorly, gives 7% of the conductivity.", "Tunnelling isn't calculated again for the mean values without four-phonon scattering, with one isotope of each element and in grains, but is held at 0.10 W/(m K).", "By the fitted force constants, the lowest optical mode at Γ is 59 cm⁻¹, moving the atoms mostly perpendicular to c, with 63% of its kinetic energy on Cs and 33% on Tm; and the lowest mode of the waves that double the cell, at q = (0, 0, 3/2), is 38 cm⁻¹, moving the atoms mostly perpendicular to c, with 80% of its kinetic energy on Tm and 20% on S. Under 40 cm⁻¹ the fit can be off by tens of cm⁻¹, and can hide a weak instability.", "A separate calculation of its harmonic spectrum, by frozen waves, found no imaginary mode at its own wavevectors."]}, "run_times": {"this_property": ["Drawing of randomly displaced supercells: 1 s on 4 vCPUs (AMD EPYC).", "Our DFT code, r²SCAN+rVV10 single point, 46 runs: from 8 s (24 atoms, 12 k-points) to 23 s (32 atoms, 24 k-points) on 16 vCPUs (AMD EPYC), summing to 9.2 min.", "Our DFT code, r²SCAN+rVV10 single point, 66 runs: from 11 s (16 atoms, 2×2×2 k-mesh) to 27 s (28 atoms, 8 k-points) on 4 vCPUs (AMD EPYC), summing to 19 min.", "Our DFT code, r²SCAN DFPT permittivity and Born charges with their ground state (4 atoms, 100 k-points, 240-point k-mesh for the field's response in a reduced basis, 1,600-point k-mesh for the sum of the electric susceptibility): 1.8 min on 4 vCPUs (AMD EPYC).", "phono3py and FourPhonon, phonon Boltzmann transport with three-phonon scattering and randomly sampled four-phonon processes, after a fit of force constants to given forces (4 atoms, 3,969 three-phonon q-points): 4.6 min on 16 vCPUs (Intel Xeon).", "Together these used 5.1 vCPU-hours."]}}